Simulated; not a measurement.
{"formula": "MgSn3Se4", "space_group": "R-3m", "property": "Mössbauer parameters", "of": {"nucleus": "119Sn"}, "method": {"name": "r²SCAN+rVV10", "program": "dft", "known_error": "These runs use's own PAW data, which differ from the ground state's."}, "notes": ["The parameters are for atoms at rest. Velocities are for the γ ray of 23.87 keV. The splitting has the sign of eQVzz, for the excited level's tabulated quadrupole moment Q of −132 mb (Stone, IAEA, INDC(NDS)-0833, 2021). A site's number counts its element's sites in the structure's order.", "The isomer shift is against CaSnO₃ or SnO₂, from the density at the nucleus by a straight line that is fitted to the measured shifts of 27 sites. How well it ranks similar crystals hasn't been tested.", "Spin–orbit coupling is left out, which can move the gradients at and beside Sn. In our tests it moved some heavy elements' by next to nothing, and Bi's in Bi₂Se₃ by over half."], "caution": "The crystal's structure or ground state is in some doubt; see the notes after the results.", "structure": {"cell": {"a": 4.149, "c": 40.916}, "sites": [["Mg", "3a", 0, 0, 0], ["Sn", "3b", 0, 0, 0.5], ["Sn", "6c", 0, 0, 0.2528], ["Se", "6c", 0, 0, 0.1234], ["Se", "6c", 0, 0, 0.369]], "relaxed_in": "r²SCAN+rVV10", "starting_structure": "a calculated one from the Alexandria database"}, "values": {"sites": {"Sn1": {"isomer_shift_mm_per_s": 3.74, "quadrupole_splitting_mm_per_s": 0.02, "Vzz_1e21_V_per_m2": -0.27, "asymmetry": 0, "Vzz_axis": "along c"}, "Sn2": {"isomer_shift_mm_per_s": 3.83, "quadrupole_splitting_mm_per_s": 0.01, "Vzz_1e21_V_per_m2": -0.11, "asymmetry": 0, "Vzz_axis": "along c"}}, "mean_isomer_shift_mm_per_s": 3.8}, "ground_state": {"method": "r²SCAN+rVV10", "program": "dft", "energy_above_hull_meV_per_atom": 73, "magnetic_order": "none"}, "notes_on_the_results": {"notes": ["By Löwdin's projections in the DFT code, Sn1's valence shell holds 1.89 s and 1.75 p electrons, of which the p orbital along the axis of Vzz holds 0.59 electrons, and the two across it 0.58 each on average; Sn2's valence shell holds 1.91 s and 1.70 p electrons, of which the p orbital along the axis of Vzz holds 0.58 electrons, and the two across it 0.56 each on average. These counts move charge from anions to cations, so they compare only between sites with like neighbours, and to about 0.03 electron. In our tests an imbalance of under 0.2 electron followed the gradient poorly. In a few test crystals an s electron was worth about +3.6 mm/s of shift, and a p electron −0.4.", "The remaining notes are on the crystal's structure and ground state.", "The ground state's bands, in r²SCAN+rVV10, touch or overlap only slightly, and that functional can close a real gap."]}, "run_times": {"this_property": ["r²SCAN+rVV10 single point with electric field gradients (8 atoms, 2,000 k-points): 82 s on 4 vCPUs (Intel Xeon).", "r²SCAN+rVV10 single point with electric field gradients on a coarser k-mesh as a check (8 atoms, 1,024 k-points): 62 s on 4 vCPUs (Intel Xeon).", "r²SCAN+rVV10 single point (8 atoms, 196 k-points): 21 s on 4 vCPUs (AMD EPYC).", "Together these used 11 vCPU-minutes."]}}